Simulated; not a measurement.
{"formula": "Rb6CuSi2O8", "space_group": "P-1", "property": "magnetic ground state among collinear orders", "method": {"name": "r²SCAN+U (U = 3 eV on Cu)", "program": "dft", "known_error": "It can choose the wrong order, or give one to a crystal that really has none, and on three antiferromagnets of divalent Cu in our tests, r²SCAN with a U made the strongest coupling 1.3 to 1.9 times the measured one. Its competing phases and elements may have used any of our builds. Put on one zero, their energies agreed within 0.13 meV per atom in nine of ten, but about one magnetic run in fifty ended in another state."}, "notes": ["The moments are spins alone, and a site's is that within a sphere whose radius is about 0.4 of its atom's shortest bond.", "A label such as O1 counts that element's sites, in the structure's order.", "In our tests on ten oxides and oxychlorides of divalent Cu, the gap in r²SCAN with a U missed measured ones by 0.4 eV on average, and was from 1.0 too narrow to 0.4 too wide."], "caution": "Some of these results are doubtful; see the notes after them.", "values": {"magnetic_order": "antiferromagnetic", "kind_of_order_is_decided_in_this_method": true, "net_moment_μB_per_formula_unit": 0.0, "site_moments_μB": {"Cu": [0.62, -0.62], "O1": [0.08, -0.08], "O3": [0.08, -0.08]}, "list_of_orders": [{"order": "the ground state's order (spins opposed in all of the Cu–Cu pairs at 6.46 Å, none at 6.90 Å and all at 7.76 Å)", "energy_meV_per_magnetic_atom": -0.8}, {"order": "spins opposed in none of the Cu–Cu pairs at 6.46 Å, all at 6.90 Å and all at 7.76 Å", "energy_meV_per_magnetic_atom": -0.8}, {"order": "spins opposed in all of the Cu–Cu pairs at 6.46 Å, none at 6.90 Å and none at 7.76 Å", "energy_meV_per_magnetic_atom": -0.6}, {"order": "spins opposed in none of the Cu–Cu pairs at 6.46 Å, all at 6.90 Å and none at 7.76 Å", "energy_meV_per_magnetic_atom": -0.5}, {"order": "parallel spins", "energy_meV_per_magnetic_atom": 0}]}, "structure": {"cell": {"a": 6.457, "b": 6.901, "c": 7.76, "alpha": 84.72, "beta": 87.33, "gamma": 69.86}, "sites": [["Rb", "2i", 0.1999, 0.198, 0.5212], ["Rb", "2i", 0.2755, 0.3072, 0.0482], ["Rb", "2i", 0.3444, 0.6696, 0.3349], ["Cu", "1a", 0, 0, 0], ["Si", "2i", 0.2172, 0.7477, 0.7718], ["O", "2i", 0.0095, 0.0416, 0.2465], ["O", "2i", 0.1714, 0.5466, 0.7118], ["O", "2i", 0.2445, 0.7361, 0.9861], ["O", "2i", 0.4281, 0.7827, 0.6693]], "relaxed_in": "r²SCAN+U (U = 3 eV on Cu)", "starting_structure": "a guess, made by putting other elements into another crystal's structure, and relaxing or resizing it with learned potentials"}, "ground_state": {"method": "r²SCAN+U", "program": "dft", "energy_above_hull_meV_per_atom": 0}, "notes_on_the_results": {"notes": ["By their coarse meshes of k-points, the list's energies can be several meV off.", "The lowest orders that were compared lie within 1 meV per magnetic atom of each other, so in this method the crystal would order only below about 10 K, if at all, unless other pairs of spins couple more strongly.", "Spins are opposed in all of the Cu–Cu pairs at 6.46 Å and in none at 6.90 Å. The spins form alternating (101) layers, 4.8 Å apart. With its spins parallel, the net moment is 1.00 μB per formula unit, which counts the spin outside the spheres too.", "This is the lowest state found from nine collinear starts. The list's distances and energies, per Cu, are from rougher runs with fewer k-points, on the structure relaxed from parallel spins. With the full k-points, and relaxed only where that promised a gain, this state lies 0.8 meV per Cu below parallel spins. Relaxing this order promised next to no gain, so its structure is the one to which the parallel start relaxed. The list leaves out further states, from −0.3 up.", "The electrons with a U may settle in several states, and this is the lowest that a search found in this cell."]}}